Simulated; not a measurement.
{"formula": "La3Pt4Zn4", "space_group": "Immm", "property": "core-level shift in X-ray photoemission", "of": {"line": "Pt 4f", "reference": "platinum, in space group 225"}, "method": {"name": "r²SCAN without spin–orbit coupling, with a core electron lifted to the Fermi level on one atom in a supercell of 88 atoms, and the valence electrons relaxed (ΔSCF). Our own script subtracts the reference crystal's result", "program": "VASP 6.6.1", "known_error": "In our tests on 43 lines of metals it missed the measured shifts by 0.3 eV on average, and Pd's and Pt's in intermetallics were about 0.6 too high."}, "notes": ["The sites of Pt are numbered as the structure lists them, and a value without a site is the mean over its atoms.", "A positive shift is a higher binding energy than the reference's. The initial-state part is from the level's depth in the ground state, and the screening part is positive where the hole is screened less well than in the reference. Satellites, vibrations and surfaces are left out.", "The level's depth is from the crystal's own cell, and the screening part from two runs of the supercell with the same settings, with the hole and without. There the hole's atom is a species of its own, and the others may have softer PAW files.", "The reference was calculated at its measured structure."], "values": {"binding_energy_from_the_fermi_level_eV": 71.69, "binding_energy_shift_eV": 0.62, "initial_state_part_eV": -0.13, "screening_part_eV": 0.75, "binding_energy_from_the_fermi_level_by_site_eV": {"Pt1": 71.66, "Pt2": 71.71}, "binding_energy_shift_by_site_eV": {"Pt1": 0.59, "Pt2": 0.64}, "initial_state_part_by_site_eV": {"Pt1": -0.16, "Pt2": -0.1}, "screening_part_by_site_eV": {"Pt1": 0.75, "Pt2": 0.75}, "counted_from": "the Fermi level", "reference_counted_from": "the Fermi level"}, "structure": {"cell": {"a": 4.139, "b": 7.504, "c": 14.458}, "sites": [["La", "2a", 0, 0, 0], ["La", "4j", 0.5, 0, 0.3727], ["Pt", "4h", 0, 0.2034, 0.5], ["Pt", "4i", 0, 0, 0.2182], ["Zn", "8l", 0, 0.3078, 0.326]], "relaxed_in": "r²SCAN", "starting_structure": "a calculated one from the Materials Project"}, "ground_state": {"method": "r²SCAN", "program": "our DFT code", "energy_above_hull_meV_per_atom": 0, "magnetic_order": "none"}, "run_times": {"this_property": ["VASP, r²SCAN ground state with its core levels, 2 runs: 17 s (1 atom, 24×24×24 k-mesh) and 11 min (11 atoms, 432 k-points) on 16 vCPUs (AMD EPYC).", "VASP, r²SCAN ΔSCF core-level binding energy from a ground state and a core-hole run, 3 runs: from 4.8 min (27 atoms, 4×4×4 k-mesh) to 80 min (88 atoms, 16 k-points) on 16 vCPUs, summing to 2.5 h.", "Together these used 42 vCPU-hours.", "Its runs, timed or not, include those on its reference."]}}